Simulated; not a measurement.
{"formula": "Ag2CuPS4", "space_group": "I-4", "property": "electronic permittivity and Born charges", "method": {"name": "HSE06 perturbation theory, with the ions held, on the structure from r²SCAN", "program": "dft", "known_error": "In our tests of HSE06 on 19 crystals without moments, the electronic permittivity was typically 2% from the measured one, and at worst 35% too low."}, "notes": ["Those differ slightly, which adds to the error of any difference between the runs, and can by itself fail a check.", "The indices and the reflectance, at normal incidence, hold well below the gap and above the vibrations, and the polarisability is by Clausius and Mossotti's relation. A single permittivity is a mean over directions, and the single index and the reflectance follow from the mean electronic permittivity. The principal indices are listed lowest first, and the birefringence is their spread.", "Tensors have x along a and y in the plane of a and b, and a Born tensor is that of the atom at its site's listed position, with a row for each direction of the field. An element's sites are numbered in the structure's order.", "The structure's stability wasn't tested in HSE06.", "The remaining notes are on the crystal's structure and ground state.", "r²SCAN puts Cu's and Ag's filled d levels too high, so such a compound's gap is typically 0.6 to 1.1 eV too narrow, and can close."], "structure": {"cell": {"a": 5.645, "c": 10.004}, "sites": [["Ag", "2a", 0, 0, 0], ["Ag", "2c", 0, 0.5, 0.25], ["Cu", "2b", 0, 0, 0.5], ["P", "2d", 0, 0.5, 0.75], ["S", "8g", 0.1927, 0.27, 0.6307]], "relaxed_in": "r²SCAN", "starting_structure": "a calculated one from the Alexandria database"}, "values": {"electronic_permittivity": 6.35, "refractive_index": 2.52, "principal_refractive_indices": [2.493, 2.533, 2.533], "birefringence": 0.04, "reflectance_below_the_gap": 0.186, "electronic_polarisability_Å3_per_formula_unit": 24.4, "electronic_permittivity_tensor": [[6.42, 0, 0], [0, 6.42, 0], [0, 0, 6.22]], "born_charges_e": [{"site": "Ag1", "mean": 1.06, "tensor": [[1.05, -0.04, 0], [0.04, 1.05, 0], [0, 0, 1.07]]}, {"site": "Ag2", "mean": 1.2, "tensor": [[1.43, 0.04, 0], [-0.04, 1.43, 0], [0, 0, 0.74]]}, {"site": "Cu", "mean": 0.78, "tensor": [[0.77, 0.18, 0], [-0.18, 0.77, 0], [0, 0, 0.81]]}, {"site": "P", "mean": 3.06, "tensor": [[3.05, -0.01, 0], [0.01, 3.05, 0], [0, 0, 3.09]]}, {"site": "S", "mean": -1.53, "tensor": [[-1.58, 0.55, 0.48], [0.64, -1.57, -0.45], [0.57, -0.42, -1.43]]}]}, "ground_state": {"method": "r²SCAN", "program": "dft", "energy_above_hull_meV_per_atom": 6, "magnetic_order": "none"}, "run_times": {"this_property": ["HSE06 single point (8 atoms, 32 k-points): 11 s on 16 vCPUs (AMD EPYC).", "HSE06 DFPT permittivity and Born charges with their ground state (8 atoms, 32 k-points): 3.9 min on 16 vCPUs (AMD EPYC).", "HSE06 DFPT permittivity and Born charges with their ground state (8 atoms, 5×5×5 k-mesh, 6×6×6 k-mesh for the field's response in a reduced basis, 3×3×3 k-mesh for the exact exchange in that response): 9.4 min on 32 vCPUs (Intel Xeon).", "r²SCAN DFPT permittivity and Born charges with their ground state (8 atoms, 32 k-points): 62 s on 4 vCPUs (AMD EPYC).", "r²SCAN DFPT permittivity and Born charges with their ground state (8 atoms, 5×5×5 k-mesh, 5×5×5 k-mesh for the density and further k-points of its own for the field's response): 14 s on 16 vCPUs (AMD EPYC).", "Together these used 6.2 vCPU-hours."]}}